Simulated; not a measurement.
{"formula": "Co2FeGa", "space_group": "P4/mmm", "property": "magnetic ground state among collinear orders", "method": {"name": "r²SCAN", "program": "dft", "known_error": "On metals of V to Ni other than oxides and halides in our tests, it told rightly whether a magnet has a net moment or is an antiferromagnet in 82 of 96, made strong magnets' net moments 14% too large on average, and gave moments to 13 of 22 that have no magnetic order. Its competing phases and elements may have used any of our builds. Put on one zero, their energies agreed within 0.13 meV per atom in nine of ten, but about one magnetic run in fifty ended in another state."}, "notes": ["The moments are spins alone, and a site's is that within a sphere whose radius is about 0.4 of its atom's shortest bond.", "r²SCAN puts the magnetic metals Cr, Fe and Co too low in energy beside many of their compounds, so one that has been made can seem unstable, most of all where that element is among its competing phases.", "Plain r²SCAN's moments in the antiferromagnetic metals that we tested were about right where the measured ones are large, but 1 to 2 μB too high where those are about 2 μB or less. Plain r²SCAN also gives moments, small or large, to many metals that have no magnetic order."], "caution": "Some of these results are doubtful; see the notes after them.", "structure": {"cell": {"a": 2.889, "c": 5.583}, "sites": [["Co", "2g", 0, 0, 0.2432], ["Fe", "1c", 0.5, 0.5, 0], ["Ga", "1d", 0.5, 0.5, 0.5]], "relaxed_in": "r²SCAN", "starting_structure": "a calculated one from the Open Quantum Materials Database"}, "values": {"magnetic_order": "antiferromagnetic", "kind_of_order_is_decided_in_this_method": true, "net_moment_μB_per_formula_unit": 0.0, "site_moments_μB": {"Co": [1.51, -1.51], "Fe": [3.11, -3.11]}, "list_of_orders": [{"order": "the ground state's order (spins opposed in none of the Co–Fe pairs at 2.44 Å, none of the Co–Co pairs at 2.72 Å and all at 2.91 Å)", "energy_meV_per_magnetic_atom": -1.4}, {"order": "parallel spins", "energy_meV_per_magnetic_atom": 0}, {"order": "spins opposed in 1/4 of the Co–Fe pairs at 2.44 Å, none of the Co–Co pairs at 2.72 Å and none at 2.91 Å", "energy_meV_per_magnetic_atom": 161}]}, "measured": ["Measured on Co2FeGa (Fm-3m): net moment 1.26 μB/atom.", "Measured on FeCo2Ga (Fm-3m): saturation moment per atom 1.292 μB.", "Measured on Co2FeGa (Fm-3m): saturation moment per atom 1.3 μB (low temperature compared to Tc, SQUID magnetometry)."], "ground_state": {"method": "r²SCAN", "program": "dft", "energy_above_hull_meV_per_atom": 43}, "notes_on_the_results": {"notes": ["By their coarse meshes of k-points, the list's energies can be several meV off.", "The crystal lies 43 meV per atom above another structure of this formula, a measured one (COD 1524168) in space group Fm-3m.", "Spins are parallel out to 2.72 Å, and opposed in all of the Co–Co pairs at 2.87 Å and in none at 2.89 Å. The spins form (001) layers 1.4 to 2.9 Å apart, three up and three down.", "This is the lowest state found from 15 collinear starts. The list's distances and energies, per Co or Fe atom, are from rougher runs with fewer k-points, on the structure relaxed from parallel spins. With the two compared states relaxed and with the full k-points, this state lies 4.5 meV per Co or Fe atom below parallel spins. The list leaves out further states, from +251 up."]}}